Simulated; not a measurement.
{"material": "amorphous Nb₅₁Ti₄₉ oxide", "nominal_atomic_percent": {"Nb": 15.67, "O": 69.28, "Ti": 15.05}, "how_its_cells_were_made": "The learned potential PET-MAD-S 1.6 cooled 6 melts of about 102 atoms (starting temperature 3200 to 3800 K) at 71 to 83 K/ps, with its pressure corrected to DFT's, to 45% of their starting temperature, and then to 300 K in a few ps. VASP, in r²SCAN+rVV10 without spin, then relaxed each glass's atoms and volume at 0 K. Springs kept the hot anions from pairing. So fast a quench leaves more disorder than a real glass has, and the composition may really crystallise or unmix.", "cell": "Number 3 of 6. One cell's values scatter about the glass's.", "atoms_in_the_cell": {"Nb": 16, "O": 70, "Ti": 15}, "structure": {"method": "A learned potential's quench, last relaxed in r²SCAN+rVV10 by our DFT code.", "cubic_cell_side_angstrom": 10.987, "positions_angstrom": {"Nb": [[5.07, 8.62, 2.35], [0.7, 1.9, 10.23], [1.63, 4.41, 1.15], [5.96, 10.39, 8.23], [9.87, 4.89, 10.32], [7.53, 3.24, 0.68], [1.44, 1.17, 6.01], [6.82, 4.34, 4.42], [9.86, 10.15, 7.19], [7.13, 0.05, 0.56], [0.58, 7.34, 2.18], [4.28, 7.81, 7.6], [8.74, 1.73, 5.24], [9.48, 4.63, 2.69], [2.86, 0.59, 3.1], [7.02, 9.43, 5.4]], "O": [[5.94, 8.52, 6.92], [10.96, 5.72, 1.06], [10.55, 8.87, 2.14], [3.34, 9.7, 3.02], [7.72, 3.43, 2.58], [3.89, 7.42, 3.84], [9.54, 3.57, 0.82], [5.78, 0.06, 6.3], [2.65, 5.55, 10.84], [7.98, 0.02, 4.79], [3.62, 4.75, 4.91], [8.19, 5.53, 1.38], [3.35, 7.33, 9.31], [1.83, 2.01, 4.13], [3.19, 1.44, 6.67], [8.08, 6.77, 8.02], [0.82, 6.47, 8.63], [2.02, 5.91, 2.57], [4.47, 6.67, 1.53], [10.25, 6.68, 6.3], [6.13, 1.84, 1.25], [0.76, 4.09, 10.24], [5.35, 6.02, 8.07], [1.4, 2.49, 0.96], [4.98, 3.07, 7.02], [10.2, 6.4, 3.33], [5.67, 5.13, 3.12], [4.14, 2.81, 10.24], [1.72, 7.98, 0.81], [9.97, 4.79, 8.36], [8.17, 8.05, 4.88], [3.4, 3.99, 1.95], [6.01, 5.16, 5.83], [8.61, 3.39, 6.31], [9.61, 3.05, 3.98], [5.86, 4.27, 0.65], [9.22, 1.17, 7.0], [7.98, 1.64, 10.75], [3.25, 8.63, 6.28], [0.58, 0.09, 7.29], [0.36, 3.88, 2.71], [4.25, 8.93, 0.62], [4.4, 9.46, 8.64], [0.16, 0.2, 10.82], [7.89, 9.99, 7.34], [6.69, 2.43, 4.94], [2.11, 1.61, 9.11], [3.6, 1.23, 1.55], [10.17, 8.78, 8.38], [9.77, 1.2, 2.16], [2.05, 10.57, 4.96], [8.37, 5.28, 4.24], [5.68, 9.27, 4.21], [1.06, 7.94, 4.09], [3.11, 6.26, 7.1], [9.59, 6.66, 10.1], [10.17, 2.32, 9.22], [1.02, 0.27, 2.48], [0.54, 2.79, 6.67], [6.67, 7.66, 2.26], [10.26, 9.35, 5.62], [6.46, 6.79, 10.52], [4.33, 1.27, 4.18], [7.9, 4.39, 9.91], [6.78, 10.15, 9.94], [3.05, 4.07, 8.14], [10.58, 1.04, 4.82], [5.98, 10.26, 1.84], [8.65, 10.19, 1.02], [5.23, 1.04, 8.62]], "Ti": [[2.61, 8.79, 4.57], [3.77, 2.34, 8.49], [2.33, 5.69, 8.9], [0.09, 1.98, 3.23], [3.33, 7.45, 0.18], [5.07, 1.61, 5.75], [4.53, 2.78, 0.96], [9.98, 6.93, 8.19], [3.77, 5.62, 3.3], [9.97, 3.11, 7.52], [9.97, 7.59, 4.88], [6.44, 6.13, 1.25], [10.46, 10.68, 1.46], [6.95, 5.89, 9.03], [4.3, 4.83, 6.65]]}}, "density": {"method": "The volume that VASP's r²SCAN+rVV10 gave after the learned potential's quench.", "known_error": "It was 4% from the measured density (root mean square) in 45 oxide glasses and dense films.", "g_per_cm3": 4.16}, "thermal_conductivity": {"method": "Calculated by the harmonic theory of Allen and Feldman, in r²SCAN+rVV10 without spin, by our plane-wave PAW DFT code. That relaxed the cell's atoms again at its volume, to 0.003 eV/Å, and found its force constants by perturbation theory, at 500 eV and Γ. They were interpolated to 4×4×4 wavevectors, with the long-ranged forces of the Born charges. A mode's diffusivity sums its couplings to the others by the heat flux, and we gave that sum's delta function a Gaussian's standard deviation of 1.2 meV, which is four spacings of the lower half of the modes. The modes have Bose–Einstein statistics, and the structure is frozen at every temperature. Anharmonicity, the long free paths of sound waves, any electrons' heat and a film's interfaces are left out.", "known_error": "It usually reads low, and it failed its check on films. For about 55 bulk oxide glasses at room temperature, it gave a median 0.8 of the measured value, and 0.65 to 1.1 for eight in ten. About a quarter of those were measured as diffusivities, which we multiplied by our own heat capacities. For 19 oxide and nitride films the median was 0.8 too, but that range was 0.5 to 1.6, and it predicted the changes between one laboratory's films no better than assuming none. In–Zn and In–Ga–Zn oxides read 0.45 to 0.75, and no oxide of Hf or Zr could be checked. Other temperatures are nearly unchecked, and the cold values can be much lower still, as Si₃N₄'s was at 100 K.", "at_300_k_w_per_m_k": 0.886, "along_x_y_and_z_at_300_k_w_per_m_k": [0.895, 0.852, 0.91], "by_temperature_w_per_m_k": {"100 K": 0.422, "150 K": 0.597, "200 K": 0.725, "250 K": 0.818, "300 K": 0.886, "400 K": 0.973, "500 K": 1.02, "600 K": 1.05}}, "dielectric_response": {"method": "Perturbation theory in r²SCAN+rVV10 by our DFT code, on a shifted 2×2×2 mesh, with the ions' part from the harmonic modes at Γ. One soft mode can dominate that part in a cell.", "known_error": "These weren't themselves checked against measurements. In 356 oxide cells both constants were a median 2% above those of a method in VASP, whose static constant erred by about 25% against measured oxides. That one was 1.6 to 1.8 times too high for five of nine films with much La or Zr, and only 0.4 to 0.6 of the four highest measured constants, those of Nb₂O₅, SrTa₂O₆, LaLuO₃ and a bismuth borate.", "electronic_dielectric_constant": 4.98, "static_dielectric_constant": 24.4, "mean_born_charges_e": {"Nb": 6.27, "O": -2.58, "Ti": 5.35}}, "run_times": ["r²SCAN+rVV10 relaxation, perturbation theory with a field and Allen–Feldman sums in our DFT code (101 atoms): 580 s on 16 vCPUs (AMD EPYC)."]}